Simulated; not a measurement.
{"material": "amorphous Ga₉₄Hf₆ oxide", "nominal_atomic_percent": {"Ga": 37.15, "Hf": 2.37, "O": 60.47}, "how_its_cells_were_made": "The learned potential PET-MAD-S 1.6 cooled 6 melts of about 100 atoms (starting temperature 2900 to 3100 K) at 64 to 68 K/ps, with its pressure corrected to DFT's, to 45% of their starting temperature, and then to 300 K in a few ps. VASP, in r²SCAN+rVV10 without spin, then relaxed each glass's atoms and volume at 0 K. Springs kept the hot anions from pairing. So fast a quench leaves more disorder than a real glass has, and the composition may really crystallise or unmix.", "cell": "Number 1 of 6. One cell's values scatter about the glass's.", "atoms_in_the_cell": {"Ga": 38, "Hf": 2, "O": 61}, "structure": {"method": "A learned potential's quench, last relaxed in r²SCAN+rVV10 by our DFT code.", "cubic_cell_side_angstrom": 10.483, "positions_angstrom": {"Ga": [[7.93, 6.6, 1.32], [3.05, 0.35, 6.67], [7.73, 2.41, 9.13], [7.18, 4.56, 3.64], [6.7, 0.48, 4.26], [4.05, 4.31, 6.46], [0.63, 6.71, 7.81], [9.76, 9.12, 6.17], [4.37, 2.71, 4.1], [0.72, 0.61, 8.42], [9.4, 1.96, 3.2], [3.45, 8.35, 7.73], [2.68, 5.4, 9.31], [6.17, 1.95, 1.41], [5.91, 7.1, 9.31], [6.62, 9.05, 6.77], [3.01, 8.99, 4.09], [4.11, 5.75, 3.92], [3.9, 10.47, 1.52], [6.94, 9.37, 1.22], [6.57, 6.06, 6.24], [5.21, 4.86, 1.07], [7.62, 8.06, 3.81], [10.17, 9.08, 2.85], [1.71, 3.29, 1.4], [8.3, 5.64, 8.77], [0.21, 3.32, 8.56], [5.78, 1.73, 7.15], [9.08, 1.63, 6.32], [1.41, 3.9, 4.09], [3.96, 7.4, 0.77], [8.86, 3.92, 0.96], [9.44, 4.79, 6.03], [0.66, 6.45, 1.65], [9.56, 0.91, 0.41], [1.04, 6.87, 4.73], [1.95, 1.04, 3.86], [8.91, 8.72, 9.27]], "Hf": [[1.66, 8.8, 10.28], [3.78, 2.38, 9.47]], "O": [[4.57, 5.93, 10.03], [8.49, 3.55, 2.84], [3.11, 4.28, 4.77], [0.56, 7.81, 6.23], [9.53, 0.39, 2.24], [6.1, 0.13, 5.97], [5.67, 0.24, 0.94], [8.19, 10.02, 10.33], [8.35, 8.31, 1.95], [3.54, 9.16, 5.95], [2.54, 6.72, 7.81], [8.32, 1.41, 4.65], [3.06, 1.01, 0.29], [6.92, 7.71, 5.54], [3.6, 4.11, 8.15], [7.34, 6.33, 3.15], [10.47, 7.16, 3.32], [6.52, 9.47, 3.22], [8.77, 4.02, 9.41], [4.89, 3.08, 0.81], [3.7, 0.09, 3.38], [9.61, 1.74, 9.1], [7.7, 4.77, 5.43], [1.24, 9.79, 3.88], [7.05, 4.99, 0.87], [9.91, 3.21, 6.8], [2.03, 6.65, 0.27], [5.19, 2.94, 5.85], [0.12, 8.03, 9.02], [2.85, 1.6, 5.37], [4.29, 6.12, 2.12], [9.05, 9.1, 4.48], [5.91, 7.9, 0.6], [6.59, 5.74, 8.04], [5.43, 8.24, 7.9], [8.37, 9.03, 7.48], [1.36, 4.81, 2.46], [4.22, 1.03, 7.88], [10.42, 2.69, 1.14], [2.8, 7.14, 4.18], [4.84, 5.85, 5.71], [7.94, 7.16, 9.76], [2.61, 3.84, 10.44], [2.7, 2.51, 2.86], [7.62, 1.75, 7.39], [0.55, 5.14, 5.2], [3.08, 8.81, 1.61], [5.36, 4.28, 3.41], [9.56, 5.68, 1.02], [9.31, 6.1, 7.3], [10.33, 0.33, 6.71], [0.84, 5.04, 8.7], [5.87, 2.52, 8.95], [0.5, 10.44, 10.14], [1.69, 2.17, 8.46], [0.46, 2.29, 4.15], [3.57, 8.47, 9.63], [2.06, 9.83, 7.96], [0.43, 8.38, 1.28], [7.85, 2.18, 0.6], [5.87, 1.8, 3.27]]}}, "density": {"method": "The volume that VASP's r²SCAN+rVV10 gave after the learned potential's quench.", "known_error": "It was 4% from the measured density (root mean square) in 45 oxide glasses and dense films.", "g_per_cm3": 5.74}, "thermal_conductivity": {"method": "Calculated by the harmonic theory of Allen and Feldman, in r²SCAN+rVV10 without spin, by our plane-wave PAW DFT code. That relaxed the cell's atoms again at its volume, to 0.003 eV/Å, and found its force constants by perturbation theory, at 500 eV and Γ. They were interpolated to 4×4×4 wavevectors, with the long-ranged forces of the Born charges. A mode's diffusivity sums its couplings to the others by the heat flux, and we gave that sum's delta function a Gaussian's standard deviation of 1.1 meV, which is four spacings of the lower half of the modes. The modes have Bose–Einstein statistics, and the structure is frozen at every temperature. Anharmonicity, the long free paths of sound waves, any electrons' heat and a film's interfaces are left out.", "known_error": "It usually reads low, and it failed its check on films. For about 55 bulk oxide glasses at room temperature, it gave a median 0.8 of the measured value, and 0.65 to 1.1 for eight in ten. About a quarter of those were measured as diffusivities, which we multiplied by our own heat capacities. For 19 oxide and nitride films the median was 0.8 too, but that range was 0.5 to 1.6, and it predicted the changes between one laboratory's films no better than assuming none. In–Zn and In–Ga–Zn oxides read 0.45 to 0.75, and no oxide of Hf or Zr could be checked. Other temperatures are nearly unchecked, and the cold values can be much lower still, as Si₃N₄'s was at 100 K.", "at_300_k_w_per_m_k": 0.927, "along_x_y_and_z_at_300_k_w_per_m_k": [0.865, 0.979, 0.935], "by_temperature_w_per_m_k": {"100 K": 0.485, "150 K": 0.662, "200 K": 0.782, "250 K": 0.867, "300 K": 0.927, "400 K": 1.0, "500 K": 1.04, "600 K": 1.07}}, "dielectric_response": {"method": "Perturbation theory in r²SCAN+rVV10 by our DFT code, on a shifted 2×2×2 mesh, with the ions' part from the harmonic modes at Γ. One soft mode can dominate that part in a cell.", "known_error": "These weren't themselves checked against measurements. In 356 oxide cells both constants were a median 2% above those of a method in VASP, whose static constant erred by about 25% against measured oxides. That one was 1.6 to 1.8 times too high for five of nine films with much La or Zr, and only 0.4 to 0.6 of the four highest measured constants, those of Nb₂O₅, SrTa₂O₆, LaLuO₃ and a bismuth borate.", "electronic_dielectric_constant": 3.74, "static_dielectric_constant": 13.0, "mean_born_charges_e": {"Ga": 3.02, "Hf": 4.93, "O": -2.04}}, "run_times": ["r²SCAN+rVV10 relaxation, perturbation theory with a field and Allen–Feldman sums in our DFT code (101 atoms): 601 s on 16 vCPUs (AMD EPYC)."]}